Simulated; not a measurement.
{"formula": "Rb3CeF7", "space_group": "Cm", "property": "spin–orbit splittings at the band edges", "method": {"name": "r²SCAN with spin–orbit coupling", "program": "dft", "known_error": "In our tests on 11 semiconductors with no atom heavier than tellurium, r²SCAN's split-off energies were typically 5% under the measured ones (in Carrier and Wei, arXiv:cond-mat/0403409), while its gaps are usually too narrow, and its spin splittings have had only one test against measurement (Sakano et al., arXiv:1205.3005)."}, "notes": ["The bands, and so the gap, were made self-consistent with spin–orbit coupling, with no atom moved.", "Coordinates of k are in the reciprocal axes of the conventional cell.", "The remaining notes are on the crystal's structure and ground state.", "The gap of a halide in r²SCAN is typically 25 to 35% too narrow, by our tests."], "values": {"r²SCAN_gap_without_the_coupling_eV": 3.34, "r²SCAN_gap_with_the_coupling_eV": 3.23, "valence_top_at": "zone-boundary point k = (0, 0, 0.5)", "conduction_bottom_at": "near k = (0.67, 0, 0)", "valence_spin_splitting_meV": 0, "valence_spin_splitting_coefficient_α_eV_Å": "under 0.05", "conduction_spin_splitting_meV": 1}, "structure": {"cell": {"a": 9.018, "b": 8.588, "c": 7.345, "beta": 124.54}, "sites": [["Rb", "2a", 0, 0, 0], ["Rb", "4b", 0.0035, 0.2648, 0.5138], ["Ce", "2a", 0.4556, 0, 0.9792], ["F", "2a", 0.1523, 0, 0.7618], ["F", "2a", 0.366, 0, 0.2068], ["F", "2a", 0.6357, 0, 0.8621], ["F", "4b", 0.1308, 0.3197, 0.2251], ["F", "4b", 0.3726, 0.2152, 0.7746]], "relaxed_in": "r²SCAN", "starting_structure": "a calculated one from the Alexandria database"}, "ground_state": {"method": "r²SCAN", "program": "dft", "energy_above_hull_meV_per_atom": 6, "magnetic_order": "none"}, "notes_on_the_results": {"notes": ["Without the coupling, the conduction edge at the zone-boundary point k = (0, 1, 0) has three levels within 118 meV. With it, the second pair of levels there lies 143 meV higher than the first, and the third 199 meV higher. The closest fit to one threefold level has a split-off energy of 134 meV. That doesn't count as a value, since they may be unrelated f levels of Ce.", "Without the coupling, the valence edge isn't a threefold level that lies clear of the other bands, so it gets no split-off energy.", "Spins at the valence edge: the band's two branches lie within 1 meV of each other. Near the zone-boundary point k = (0, 0, 0.5) they have no splitting that is linear in k, or one with a coefficient under 0.05 eV Å. The fit gives about 0.013, which is too small to be resolved here.", "Spins at the conduction edge: the band's two branches lie 1.1 meV apart. The edge is a valley away from the k-points at which time reversal makes them meet, so it has no linear coefficient."]}, "run_times": {"this_property": ["r²SCAN+SOC single point with band energies (11 atoms, 36 k-points, with a search for the band edges over many further k-points): 18 s on 16 vCPUs (AMD EPYC)."]}}